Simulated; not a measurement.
{"material": "amorphous SiO₂/largely crystalline HfO₂ with an oxide layer of 50% Tc and 50% Y, at 3.6×10¹⁴ cations/cm²", "family": "thinner and thicker dipole layers between amorphous silica and largely crystalline hafnia", "design": {"dopant": "Tc", "codopant": "Y", "share": 50, "cations": 4}, "added_cations_1e14_per_cm2": {"Tc": 1.81, "Y": 1.81}, "method": "Learned potentials made this structure. NEP89 quenched the two films, and PET-MAD relaxed them, and then, with every mass set to 25 u, melted the middle of the stack at 5000 K, held it at 3200 K for 4.5 ps, cooled it to 1400 K in 9 ps and then to 100 K, and relaxed it. r²SCAN at 500 eV (PAW, Γ point, dipole correction) then relaxed it for up to 12 steps, towards 0.12 eV/Å. Atoms tagged 0 stayed where the potentials put them, and those tagged 2 moved as one body. The undoped stacks' and crystalline oxides' values were calculated beforehand in the DFT code, with the same PAW files. A threshold shift is the vacuum step of a blank, which is the same stack with a layer of HfO₂, less this stack's. In trials with Tc alone, at eight cations a cell, no chain of bonds joined the silica to the hafnia in 8 of 11 cells. The shift of such a cell is that of two separate faces with the oxide between them, and not of a bonded gate stack. The blank's layer has as many cations as this one. What HSE06 adds to the blank is taken from a blank with eight. No cell was tested for whether bonds still join the silica to the hafnia.", "check_against_measurements": "At this dose the method failed its check. With La, Al and Y, mean shifts from the blank were 0.165 V off, where predicting no shift gives 0.166, though the three came out in the measured order. From the stack with no layer, which wasn't the check's zero, they were 0.05 V off. The measured values were interpolated or scaled from other doses, and the other elements and quantities are unchecked at this one. No measured shift was compared for Tc. Measured with Y alone, in other stacks: −0.14 V for 0.1 nm of its oxide, and −0.22 V for 0.7 nm (Zheng et al., IEEE Transactions on Electron Devices, 2022).", "limits": "There is no silicon channel, gate metal or fixed charge, and the layer was put at the interface by hand. The potentials have no explicit long-range electrostatics. PET-MAD's energies favour large dipoles more than r²SCAN's do, so it probably exaggerates differences between layers. The slab's free faces can set its gap. The melt's height is fixed by an assumed volume for each oxide, which the added thickness mostly repeats.", "note": "This is one small glass. Its step scatters from glass to glass by 0.6 to 1.2 V, depending on the layer, so only the mean of many is a prediction. A state's shares are as the DFT code divides it among the atoms, and another division would give other shares.", "zero_of_the_shifts": "The blank only adds HfO₂ to HfO₂, which should shift nothing, yet its vacuum step lies 0.21 ± 0.05 V from that of the stack with no layer, for an unknown cause. So the zero of these shifts is unsure by about that much, and those from the blank were mostly more negative than the measured ones.", "threshold_shift_of_all_cells_V": {"mean": -0.266, "standard_error": 0.083, "cells": 114, "mean_from_the_stack_with_no_layer": -0.044}, "r2SCAN": {"vacuum_step_hafnia_less_silica_eV": -0.299, "slab_gap_eV": 0.81, "highest_filled_state_shares": {"Si": 0.0, "O": 0.96, "Hf": 0.04, "Tc": 0.0, "Y": 0.0}, "lowest_empty_state_shares": {"Si": 0.01, "O": 0.46, "Hf": 0.02, "Tc": 0.51, "Y": 0.0}, "threshold_shift_V": -1.246, "largest_force_left_eV_per_angstrom": 0.118, "dopants": {"Tc": {"effective_coordination_number": 4.34, "oxygen_bond_angstrom": 1.766, "share_of_its_oxygens_on_Si": 0.1, "share_of_its_oxygens_on_Hf": 0.5}, "Y": {"effective_coordination_number": 5.09, "oxygen_bond_angstrom": 2.283, "share_of_its_oxygens_on_Si": 0.09, "share_of_its_oxygens_on_Hf": 0.64}}, "Si_O_Si_bridges": 46, "oxygens_on_one_Si": 4, "O_O_bonds": 0}, "structure_from_the_learned_potentials": {"cell_angstrom": [10.5, 10.5, 29.0], "elements": "Si O Si Si Si O O O O Si O O Si O O O O O Si O O Si O O Si Si O Si O Si O O O O Si O O Si O Si O O O Si Si O Si Si Si O Si O O O Si O O O O O O O O Si O O O O O Si O O O Hf Hf Hf Hf Hf Hf O Hf O Hf O O O O O Hf Hf O O O O Hf O O O Hf O O O O O Hf O O O O Hf Hf Hf Hf O O O O O O O O Hf O Hf O O O Hf O O O O Hf O O O O Hf O Hf O O Hf O Tc O Tc Y O O O O O Y O O O O", "tags": "11110110001110111110001100100110001001000111100100111100011001000011011112122121111121212221122221111212121121221211221111211221112211222222122211111111111111", "positions_angstrom": [[9.334, 8.357, 12.017], [9.304, 9.932, 11.808], [6.789, 8.021, 13.768], [2.137, 6.942, 9.558], [8.864, 7.868, 6.564], [10.142, 1.738, 12.324], [1.162, 5.683, 9.875], [5.533, 2.681, 6.902], [7.373, 4.471, 6.262], [2.384, 2.802, 9.117], [2.134, 1.265, 12.853], [9.338, 4.439, 10.489], [4.25, 3.442, 11.231], [10.433, 10.126, 8.792], [4.251, 9.548, 10.608], [8.858, 1.29, 10.017], [8.847, 7.82, 10.567], [3.46, 2.288, 10.296], [7.625, 7.622, 9.516], [9.747, 3.645, 5.613], [7.304, 3.575, 8.706], [9.928, 2.061, 5.993], [6.476, 6.618, 14.487], [0.327, 7.924, 12.544], [4.35, 5.27, 9.022], [6.373, 3.944, 7.412], [2.31, 7.672, 10.957], [0.784, 9.171, 7.78], [3.167, 4.187, 8.902], [2.085, 4.68, 13.249], [0.78, 4.54, 12.259], [6.188, 0.344, 5.883], [8.029, 0.079, 7.728], [1.421, 7.861, 8.466], [0.459, 4.433, 10.66], [2.064, 2.247, 7.654], [4.922, 0.519, 8.236], [6.04, 1.239, 11.95], [10.311, 8.581, 6.643], [8.949, 4.845, 6.394], [3.718, 6.763, 9.101], [2.36, 6.377, 13.38], [8.258, 7.858, 13.086], [8.373, 4.723, 9.221], [5.424, 10.085, 9.576], [1.906, 10.106, 7.097], [2.13, 1.106, 6.521], [8.921, 0.963, 11.603], [5.07, 1.144, 6.735], [5.334, 5.141, 7.753], [4.437, 9.345, 12.243], [5.606, 8.271, 12.636], [6.209, 0.704, 10.428], [7.394, 5.998, 9.584], [7.746, 10.481, 6.122], [3.649, 1.097, 5.937], [9.071, 6.394, 5.889], [4.955, 4.696, 10.429], [5.454, 2.722, 12.01], [9.815, 1.931, 7.622], [0.899, 1.515, 5.522], [5.025, 0.27, 12.783], [9.45, 4.824, 7.951], [9.256, 0.728, 8.561], [8.181, 7.773, 8.049], [7.981, 8.925, 5.683], [2.035, 4.068, 14.741], [7.58, 1.304, 12.447], [8.751, 1.072, 5.405], [1.938, 7.725, 12.492], [6.398, 8.724, 9.516], [1.005, 3.082, 9.929], [1.655, 6.626, 19.985], [6.986, 9.266, 23.165], [6.916, 0.619, 19.104], [8.736, 6.682, 22.066], [5.233, 1.43, 22.064], [3.476, 5.587, 19.42], [5.234, 6.68, 22.068], [6.327, 7.431, 17.164], [7.065, 3.914, 19.547], [4.162, 8.869, 15.925], [6.106, 9.387, 16.681], [10.498, 6.483, 18.017], [1.732, 0.061, 23.535], [8.674, 6.707, 19.982], [10.489, 5.274, 21.587], [0.164, 1.253, 17.412], [10.485, 9.269, 23.166], [1.734, 6.68, 22.071], [10.481, 0.023, 21.582], [10.245, 9.26, 18.572], [1.728, 1.519, 19.986], [3.482, 0.018, 21.58], [10.485, 4.017, 23.168], [6.985, 2.544, 21.776], [1.732, 2.867, 23.592], [4.542, 5.34, 16.08], [6.935, 7.253, 19.199], [6.902, 9.231, 14.833], [0.165, 4.269, 17.211], [8.736, 8.118, 23.593], [9.042, 3.893, 19.666], [5.234, 0.059, 23.537], [3.062, 10.381, 16.769], [10.485, 7.799, 21.776], [6.449, 9.157, 18.951], [1.94, 0.965, 15.384], [8.732, 0.06, 23.541], [3.49, 2.348, 19.32], [8.736, 1.431, 22.066], [3.485, 9.267, 23.164], [0.088, 0.58, 19.297], [1.734, 8.12, 23.595], [5.16, 1.359, 19.97], [8.742, 1.065, 19.914], [6.986, 0.017, 21.58], [3.484, 7.793, 21.779], [6.952, 2.461, 18.343], [7.01, 5.347, 18.218], [2.897, 2.099, 17.443], [6.384, 5.691, 16.23], [10.484, 2.551, 21.773], [1.312, 2.77, 16.351], [0.006, 10.158, 14.187], [6.985, 7.793, 21.777], [8.731, 5.309, 23.538], [1.453, 8.094, 18.403], [0.464, 6.081, 15.121], [5.196, 6.631, 19.962], [5.234, 2.867, 23.59], [3.48, 5.266, 21.584], [0.136, 4.982, 19.444], [4.947, 0.366, 17.333], [6.982, 5.267, 21.582], [3.483, 2.544, 21.777], [5.232, 5.308, 23.54], [3.483, 4.015, 23.168], [8.736, 2.868, 23.594], [1.732, 1.432, 22.062], [2.027, 4.094, 19.333], [5.235, 8.118, 23.591], [6.984, 4.015, 23.166], [1.734, 5.31, 23.547], [9.84, 5.889, 16.343], [10.485, 2.433, 14.778], [0.728, 1.176, 13.759], [3.14, 6.957, 15.69], [9.052, 7.478, 16.328], [2.967, 6.74, 17.839], [8.463, 4.942, 15.842], [3.014, 8.88, 12.986], [7.808, 10.437, 17.224], [9.711, 9.766, 16.437], [2.425, 9.822, 18.576], [1.473, 8.595, 16.433], [3.291, 4.098, 12.352], [4.717, 3.976, 19.348]]}, "structure_after_r2SCAN": {"cell_angstrom": [10.5, 10.5, 29.0], "elements": "Si O Si Si Si O O O O Si O O Si O O O O O Si O O Si O O Si Si O Si O Si O O O O Si O O Si O Si O O O Si Si O Si Si Si O Si O O O Si O O O O O O O O Si O O O O O Si O O O Hf Hf Hf Hf Hf Hf O Hf O Hf O O O O O Hf Hf O O O O Hf O O O Hf O O O O O Hf O O O O Hf Hf Hf Hf O O O O O O O O Hf O Hf O O O Hf O O O O Hf O O O O Hf O Hf O O Hf O Tc O Tc Y O O O O O Y O O O O", "tags": "11110110001110111110001100100110001001000111100100111100011001000011011112122121111121212221122221111212121121221211221111211221112211222222122211111111111111", "positions_angstrom": [[9.277, 8.482, 11.999], [9.359, 10.058, 11.8], [6.682, 8.238, 13.695], [2.141, 6.944, 9.54], [8.864, 7.868, 6.564], [10.082, 1.931, 12.303], [1.156, 5.693, 9.812], [5.533, 2.681, 6.902], [7.373, 4.471, 6.262], [2.384, 2.802, 9.117], [2.093, 1.629, 12.962], [9.32, 4.453, 10.472], [4.214, 3.503, 11.261], [10.433, 10.126, 8.792], [4.166, 9.618, 10.543], [8.842, 1.332, 9.997], [8.776, 7.933, 10.561], [3.437, 2.324, 10.335], [7.586, 7.651, 9.503], [9.747, 3.645, 5.613], [7.304, 3.575, 8.706], [9.928, 2.061, 5.993], [6.352, 6.886, 14.475], [0.264, 8.007, 12.484], [4.35, 5.27, 9.022], [6.373, 3.944, 7.412], [2.285, 7.715, 10.916], [0.784, 9.171, 7.78], [3.167, 4.187, 8.902], [2.025, 4.85, 13.193], [0.753, 4.649, 12.185], [6.188, 0.344, 5.883], [8.029, 0.079, 7.728], [1.421, 7.861, 8.466], [0.442, 4.46, 10.605], [2.064, 2.247, 7.654], [4.922, 0.519, 8.236], [5.999, 1.292, 11.934], [10.311, 8.581, 6.643], [8.949, 4.845, 6.394], [3.718, 6.763, 9.101], [2.306, 6.511, 13.32], [8.174, 8.053, 13.064], [8.359, 4.741, 9.212], [5.396, 10.102, 9.564], [1.906, 10.106, 7.097], [2.13, 1.106, 6.521], [8.904, 1.07, 11.596], [5.07, 1.144, 6.735], [5.334, 5.141, 7.753], [4.347, 9.442, 12.175], [5.531, 8.38, 12.507], [6.182, 0.712, 10.428], [7.387, 6.021, 9.584], [7.746, 10.481, 6.122], [3.649, 1.097, 5.937], [9.071, 6.394, 5.889], [4.951, 4.719, 10.43], [5.432, 2.784, 12.021], [9.815, 1.931, 7.622], [0.899, 1.515, 5.522], [4.914, 0.368, 12.723], [9.45, 4.824, 7.951], [9.256, 0.728, 8.561], [8.181, 7.773, 8.049], [7.981, 8.925, 5.683], [1.764, 4.257, 14.653], [7.541, 1.345, 12.429], [8.751, 1.072, 5.405], [1.868, 7.82, 12.43], [6.343, 8.734, 9.478], [0.993, 3.099, 9.903], [1.246, 7.416, 19.932], [6.526, 10.054, 23.115], [6.349, 1.375, 18.806], [8.276, 7.47, 22.016], [4.774, 2.218, 22.014], [3.082, 6.342, 19.398], [4.774, 7.468, 22.018], [6.318, 8.009, 17.033], [6.63, 4.475, 19.531], [4.004, 9.504, 15.919], [6.013, 9.933, 16.483], [10.102, 7.3, 17.981], [1.273, 0.849, 23.485], [8.31, 7.445, 19.921], [10.029, 6.062, 21.537], [-0.229, 2.068, 17.478], [10.025, 10.057, 23.116], [1.274, 7.468, 22.021], [10.022, 0.811, 21.532], [10.036, 10.101, 18.537], [1.246, 2.217, 19.932], [3.023, 0.806, 21.53], [10.025, 4.805, 23.118], [6.526, 3.331, 21.726], [1.272, 3.655, 23.542], [4.221, 6.081, 16.1], [6.556, 7.926, 19.167], [6.684, 9.549, 14.629], [0.039, 5.038, 17.176], [8.276, 8.906, 23.543], [8.626, 4.648, 19.571], [4.774, 0.847, 23.487], [2.96, 11.022, 16.817], [10.026, 8.587, 21.726], [6.261, 9.84, 18.741], [1.684, 1.468, 15.464], [8.273, 0.848, 23.491], [2.992, 3.152, 19.354], [8.276, 2.219, 22.016], [3.025, 10.054, 23.114], [-0.485, 1.392, 19.363], [1.275, 8.908, 23.545], [4.77, 2.193, 19.869], [8.151, 1.887, 19.828], [6.527, 0.804, 21.53], [3.024, 8.581, 21.729], [6.55, 3.245, 18.087], [6.528, 6.001, 18.316], [2.564, 2.753, 17.457], [6.093, 6.171, 16.294], [10.024, 3.339, 21.723], [0.932, 3.383, 16.382], [0.078, 10.422, 14.069], [6.526, 8.581, 21.727], [8.272, 6.097, 23.488], [1.217, 8.908, 18.413], [0.529, 6.723, 15.182], [4.731, 7.463, 19.898], [4.775, 3.655, 23.54], [3.021, 6.054, 21.534], [-0.301, 5.762, 19.406], [4.894, 1.034, 17.223], [6.522, 6.055, 21.532], [3.024, 3.332, 21.727], [4.773, 6.096, 23.49], [3.024, 4.803, 23.118], [8.276, 3.656, 23.544], [1.272, 2.22, 22.012], [1.613, 4.835, 19.4], [4.775, 8.906, 23.541], [6.525, 4.803, 23.116], [1.275, 6.098, 23.497], [9.718, 6.745, 16.274], [10.114, 2.58, 14.864], [0.647, 1.521, 13.809], [2.83, 7.662, 15.658], [9.094, 8.347, 15.987], [2.56, 7.426, 17.776], [8.353, 5.764, 15.879], [2.926, 8.992, 12.94], [7.596, 11.125, 16.953], [9.613, 10.707, 16.362], [2.463, 10.403, 18.607], [1.302, 9.427, 16.452], [3.269, 4.221, 12.362], [4.293, 4.735, 19.324]]}, "run_times": ["melt and quench of 2 cells with the learned potential PET-MAD, 64 runs (158 atoms): 2,080 to 5,128 s each on 4 vCPUs (AMD EPYC, Intel Xeon).", "r²SCAN relaxation, 128 runs (158 atoms): 125 to 677 s each on 16 vCPUs (AMD EPYC, Intel Xeon).", "HSE06 single point, 3 runs (158 atoms): 720 to 1,061 s each on 16 vCPUs (AMD EPYC)."]}